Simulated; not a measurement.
{"material": "TiCu₂Al on β-Ga₂O₃(001)", "family": "contacts to zinc oxide and gallium oxide", "design": {"semiconductor": "beta-Ga2O3", "face": "(001)", "contact": "TiCu2Al"}, "name": "TiCu₂Al on β-Ga₂O₃(001)", "semiconductor": "beta-Ga2O3", "semiconductor_face": "(001)", "contact": "TiCu2Al", "contact_structure": "relaxed from COD 1541231", "contact_space_group": "Fm-3m", "spin": "none, so any magnetic order is left out", "terminating_element": null, "segregated_element": null, "method": "Periodic cells of alternating semiconductor and contact, each with two interfaces and its own orientation of the contact, which takes the strain. The learned potential PET-MAD chose each cell's endings and arrangement. The DFT code then relaxed all but the semiconductor's middle in r²SCAN (PAW, 480 eV). A barrier joins r²SCAN's Fermi level to the bulk's HSE06 band edges through the electrostatic potential in that middle. It and the interface energy are means of the cell's two interfaces. The interface energy is against the bulk semiconductor and the strained contact, whose strain energy is the learned potential's, at the chemical potentials given, which are in the middle of any range that is left free, and against the pure element for any added atoms. That with no reservoir has each cell at the potentials that favour it least, of those that the two crystals allow. A relaxation has settled once its forces are under 0.12 eV/Å and the next step promises under 0.03 eV, or once they are under 0.35 eV/Å and two steps have gained under 0.03 eV.", "check_against_measurements": {"summary": "This method failed its comparison with measurements on such contacts. Against published electron barriers of 28 contacts on ZnO and β-Ga₂O₃, it was 0.57 eV off (root mean square), and 0.28 eV too low on average. The difference between two contacts was 0.75 eV off, which is worse than the 0.25 eV of predicting none, as it makes barriers vary with the metal far more than measured ones do. Compounds and interface energies are unchecked. That comparison came before the search was made to favour stoichiometric faces, and a rerun of most of its cases was still worse than predicting none. The calculated gaps of ZnO and β-Ga₂O₃ are only 2.50 and 4.19 eV, against a measured 3.35 (as quoted in Allen's thesis, University of Canterbury, 2008) and 4.88 (as quoted by Mock et al., Physical Review B 96, 245205, 2017), so hole barriers are probably too low. So these values are this method's, and aren't known to be a real contact's.", "properties": {}}, "notes": ["every interface is clean and at 0 K; the search lets the outer 3 to 4 Å of each crystal mix, which for a reactive metal can take up most or all of the contact, as that may be only 11 Å thick", "the search is short and can miss the lowest arrangement, and the barriers have no image lowering or band bending", "the k-mesh is shifted to leave out the zone's centre, so states at a band's very edge aren't sampled; a negative barrier means that the Fermi level lies in the band, and its size is rough", "in choosing the cells, any more or less O than a stoichiometric face has was priced at whichever end of the semiconductor's range of chemical potentials favours it least"], "caution": "Some of these results are doubtful; see the notes after them.", "electron_barrier_eV": -0.09, "hole_barrier_eV": 4.28, "hse06_band_gap_eV": 4.19, "interface_energy_J_per_m2": -1.43, "interface_energy_with_no_reservoir_J_per_m2": 0.64, "values_are": "means over the cells", "cells_without_a_result": 0, "barrier_standard_error_eV": 0.27, "barrier_standard_error_is": "from the 0.27 eV by which such a contact's cells usually scatter", "chemical_potentials_against_the_elements_eV": {"Ga": -2.61, "O": -1.74, "Ti": -0.46, "Cu": -0.23, "Al": -0.46}, "cells": [{"contact_face": "(100)", "contact_strains_percent": [2.5, 1.6], "area_angstrom2": 74.5, "formula": "Al20Cu32Ga64O106Ti20", "electron_barrier_eV": -0.09, "hole_barrier_eV": 4.28, "interface_energy_J_per_m2": -1.43, "rough_electron_barriers_at_the_semiconductors_upper_and_lower_faces_from_the_field_in_its_middle_eV": [0.02, -0.2], "k_mesh": [4, 2, 1], "largest_force_eV_per_angstrom": 0.08, "relaxation_settled": true, "thickest_mixed_layer_angstrom": 0.4, "contact_atoms": 72, "contact_atoms_over_3.6_angstrom_from_the_semiconductors": 42, "structure_from_the_learned_potential": {"lattice_angstrom": [[-6.077, 0.0, 0.0], [0.0, -12.256, 0.0], [-0.043, -2.908, 37.507]], "species": ["Ti", "Ti", "Al", "Al", "Ti", "Al", "Al", "Ti", "Cu", "Cu", "Cu", "Cu", "Cu", "Cu", "Cu", "Cu", "Al", "Ti", "Ti", "Al", "Al", "Ti", "Ti", "Al", "O", "O", "O", "O", "O", "O", "O", "O", "O", "Ga", "Ga", "Ga", "Ga", "O", "O", "O", "O", "Ga", "Ga", "Ga", "Ga", "O", "O", "O", "O", "O", "O", "O", "O", "Ga", "Ga", "Ga", "Ga", "O", "O", "O", "O", "Ga", "Ga", "Ga", "Ga", "O", "O", "O", "O", "O", "O", "O", "O", "Ga", "Ga", "Ga", "Ga", "O", "O", "O", "O", "Ga", "Ga", "Ga", "Ga", "O", "O", "O", "O", "O", "O", "O", "O", "Ga", "Ga", "Ga", "Ga", "O", "O", "O", "O", "Ga", "Ga", "Ga", "Ga", "O", "O", "O", "O", "O", "O", "O", "O", "Ga", "Ga", "Ga", "Ga", "O", "O", "O", "O", "Ga", "Ga", "Ga", "Ga", "O", "O", "O", "O", "O", "O", "O", "O", "Ga", "Ga", "Ga", "Ga", "O", "O", "O", "O", "Ga", "Ga", "Ga", "Ga", "O", "O", "O", "O", "O", "O", "O", "O", "Ga", "Ga", "Ga", "Ga", "O", "O", "O", "O", "Ga", "Ga", "Ga", "Ga", "O", "O", "O", "O", "O", "O", "O", "O", "Ga", "Ga", "Ga", "Ga", "O", "O", "O", "Ga", "O", "Ga", "Ga", "Ga", "O", "O", "O", "O", "O", "O", "O", "O", "Al", "Ti", "Ti", "Al", "O", "Ti", "Al", "Al", "Ti", "Cu", "Cu", "Cu", "Cu", "Cu", "Cu", "Cu", "Cu", "Ti", "Al", "Ti", "Ti", "Al", "Al", "Al", "Ti", "Cu", "Cu", "Cu", "Cu", "Cu", "Cu", "Cu", "Cu", "Ti", "Al", "Ti", "Al", "Ti", "Al", "Ti", "Al", "Cu", "Cu", "Cu", "Cu", "Cu", "Cu", "Cu", "Cu"], "cartesian_positions_angstrom": [[-4.076, -11.946, -15.931], [-4.094, -5.57, -15.873], [-1.001, -5.735, -15.798], [-1.085, -11.819, -15.776], [-1.012, -2.661, -15.602], [-4.008, -8.772, -15.648], [-4.099, -2.665, -15.686], [-1.096, -8.719, -15.517], [-5.456, -10.463, -14.6], [-2.676, -6.92, -14.412], [-2.617, -1.018, -14.361], [-5.388, -7.075, -14.352], [-5.631, -0.944, -14.315], [-2.425, -4.351, -14.256], [-5.691, -4.423, -14.176], [-2.747, -10.634, -14.21], [-1.376, -2.652, -12.852], [-4.446, -2.656, -12.834], [-2.936, -8.648, -12.818], [-6.013, -8.837, -12.809], [-3.867, -5.604, -12.666], [-1.191, -11.815, -12.672], [-0.908, -6.066, -12.623], [-4.324, -11.767, -12.602], [-5.818, -10.622, -12.46], [-2.858, -2.415, -11.764], [-4.531, -8.486, -11.788], [-1.344, -8.31, -11.762], [-6.046, -2.474, -11.741], [-3.243, -5.924, -10.943], [-0.179, -5.95, -10.832], [-4.412, -12.162, -10.816], [-1.43, -12.154, -10.827], [-3.042, -2.847, -9.979], [-4.493, -8.99, -10.0], [-1.433, -8.96, -9.983], [-0.021, -2.875, -9.949], [-2.952, -9.957, -9.965], [-4.566, -3.832, -9.859], [-6.016, -9.964, -9.82], [-1.544, -3.843, -9.802], [-4.651, -5.731, -9.599], [-5.971, -11.872, -9.596], [-2.963, -11.866, -9.568], [-1.625, -5.714, -9.54], [-4.587, -7.556, -8.876], [-1.566, -7.545, -8.853], [-6.048, -1.428, -8.843], [-3.007, -1.439, -8.828], [-3.07, -5.526, -8.173], [-1.498, -11.647, -8.173], [-4.524, -11.644, -8.169], [-0.016, -5.525, -8.16], [-1.504, -1.247, -7.384], [-4.538, -1.251, -7.382], [-3.057, -7.386, -7.388], [-0.014, -7.376, -7.381], [-3.052, -9.316, -7.213], [-4.55, -3.184, -7.171], [-0.015, -9.302, -7.17], [-1.506, -3.181, -7.155], [-1.532, -10.317, -6.822], [-4.572, -10.312, -6.82], [-3.03, -4.183, -6.815], [-6.067, -4.189, -6.808], [-4.567, -7.036, -6.276], [-3.025, -0.896, -6.268], [-1.536, -7.033, -6.275], [0.015, -0.896, -6.272], [-4.559, -10.765, -5.063], [-3.038, -4.649, -5.061], [-1.524, -10.765, -5.063], [0.002, -4.654, -5.056], [-4.557, -7.505, -4.484], [-3.038, -1.377, -4.484], [-1.519, -7.505, -4.484], [0.0, -1.377, -4.484], [-4.557, -2.371, -4.196], [-3.038, -8.498, -4.196], [-1.519, -2.371, -4.196], [0.0, -8.498, -4.196], [-4.557, -4.28, -3.866], [-3.038, -10.408, -3.866], [-1.519, -4.28, -3.866], [0.0, -10.408, -3.866], [-4.557, -6.171, -3.178], [-3.038, -0.043, -3.178], [-1.519, -6.171, -3.178], [0.0, -0.043, -3.178], [-4.557, -10.242, -2.462], [-3.038, -4.115, -2.462], [-1.519, -10.242, -2.462], [0.0, -4.115, -2.462], [-4.557, -12.133, -1.775], [-3.038, -6.005, -1.775], [-1.519, -12.133, -1.775], [0.0, -6.005, -1.775], [-4.557, -1.787, -1.445], [-3.038, -7.915, -1.445], [-1.519, -1.787, -1.445], [0.0, -7.915, -1.445], [-4.557, -8.908, -1.156], [-3.038, -2.78, -1.156], [-1.519, -8.908, -1.156], [0.0, -2.78, -1.156], [-4.557, -5.652, -0.616], [-3.038, -11.78, -0.616], [-1.519, -5.652, -0.616], [0.0, -11.78, -0.616], [-4.557, -9.376, 0.616], [-3.038, -3.248, 0.616], [-1.519, -9.376, 0.616], [0.0, -3.248, 0.616], [-4.557, -6.119, 1.156], [-3.038, -12.247, 1.156], [-1.519, -6.119, 1.156], [0.0, -12.247, 1.156], [-4.557, -0.985, 1.445], [-3.038, -7.113, 1.445], [-1.519, -0.985, 1.445], [0.0, -7.113, 1.445], [-4.557, -2.894, 1.775], [-3.038, -9.022, 1.775], [-1.519, -2.894, 1.775], [0.0, -9.022, 1.775], [-4.557, -4.785, 2.462], [-3.038, -10.913, 2.462], [-1.519, -4.785, 2.462], [0.0, -10.913, 2.462], [-4.557, -8.857, 3.178], [-3.038, -2.729, 3.178], [-1.519, -8.857, 3.178], [0.0, -2.729, 3.178], [-4.557, -10.747, 3.866], [-3.038, -4.619, 3.866], [-1.519, -10.747, 3.866], [0.0, -4.619, 3.866], [-4.557, -0.401, 4.196], [-3.038, -6.529, 4.196], [-1.519, -0.401, 4.196], [0.0, -6.529, 4.196], [-4.557, -7.522, 4.484], [-3.038, -1.394, 4.484], [-1.519, -7.522, 4.484], [0.0, -1.394, 4.484], [-4.559, -4.247, 5.058], [-3.036, -10.39, 5.048], [-1.519, -4.247, 5.059], [0.002, -10.389, 5.049], [-4.568, -7.971, 6.261], [-3.03, -1.862, 6.296], [-1.528, -7.973, 6.262], [0.008, -1.864, 6.295], [-3.027, -10.873, 6.794], [-6.067, -10.862, 6.797], [-4.562, -4.688, 6.819], [-1.522, -4.679, 6.823], [-1.506, -11.851, 7.184], [-3.042, -5.667, 7.192], [-0.005, -5.669, 7.203], [-4.549, -11.849, 7.184], [-3.048, -7.598, 7.36], [-0.011, -7.604, 7.369], [-4.548, -1.508, 7.428], [-1.508, -1.515, 7.437], [-3.06, -9.507, 8.085], [-0.022, -9.508, 8.103], [-4.538, -3.392, 8.214], [-1.499, -3.393, 8.221], [-4.557, -7.432, 8.771], [-1.526, -7.42, 8.776], [-3.015, -1.331, 8.9], [-6.06, -1.335, 8.901], [-1.569, -9.309, 9.442], [-4.568, -9.316, 9.45], [-2.998, -3.197, 9.601], [-5.983, -3.192, 9.619], [-1.635, -11.172, 9.92], [-4.663, -11.187, 9.928], [-2.982, -5.102, 10.048], [-4.493, -6.139, 10.052], [-6.001, -5.104, 10.07], [-1.449, -6.105, 10.042], [-3.146, -12.206, 10.114], [-0.115, -12.184, 10.087], [-0.026, -8.848, 10.596], [-3.06, -8.939, 10.63], [-1.445, -2.9, 10.834], [-4.467, -2.875, 10.858], [-4.374, -6.947, 11.773], [-1.454, -6.879, 11.778], [-0.6, -0.491, 11.8], [-3.531, -0.551, 11.854], [-2.887, -8.057, 12.154], [0.046, -8.535, 12.421], [-1.14, -2.23, 12.543], [-4.14, -2.251, 12.554], [-5.44, -10.405, 12.639], [-3.905, -11.435, 13.171], [-0.834, -11.529, 13.14], [-1.095, -5.69, 13.188], [-4.285, -5.636, 13.248], [-2.154, -9.591, 13.94], [-5.796, -3.722, 14.084], [-2.542, -3.837, 14.145], [-5.571, -0.954, 14.535], [-2.548, -1.052, 14.53], [-2.627, -7.118, 14.621], [-5.614, -7.216, 14.696], [-5.677, -9.942, 14.739], [-4.13, -2.589, 15.776], [-1.068, -2.504, 15.867], [-1.057, -5.448, 15.881], [-1.174, -11.641, 15.874], [-4.107, -11.643, 15.935], [-4.128, -5.499, 15.97], [-1.12, -8.602, 16.032], [-4.01, -8.672, 16.028], [-5.658, -10.18, 17.445], [-2.577, -7.013, 17.407], [-5.642, -3.958, 17.42], [-2.636, -1.012, 17.313], [-5.616, -0.976, 17.279], [-2.569, -10.186, 17.517], [-5.638, -7.076, 17.385], [-2.599, -3.973, 17.394], [-1.09, -2.44, 18.848], [-1.066, -11.718, 18.841], [-4.118, -11.718, 18.842], [-4.114, -8.601, 18.862], [-1.064, -8.62, 18.887], [-1.076, -5.529, 18.794], [-4.125, -5.518, 18.852], [-4.129, -2.463, 18.816], [-2.588, -10.207, 20.31], [-5.7, -6.986, 20.269], [-2.511, -4.111, 20.292], [-5.692, -0.858, 20.339], [-2.57, -0.882, 20.331], [-5.624, -10.252, 20.362], [-2.525, -6.981, 20.306], [-5.742, -4.082, 20.29]]}, "structure_relaxed_in_r2scan": {"lattice_angstrom": [[-6.077, 0.0, 0.0], [0.0, -12.256, 0.0], [-0.074, -2.929, 37.464]], "species": ["Ti", "Ti", "Al", "Al", "Ti", "Al", "Al", "Ti", "Cu", "Cu", "Cu", "Cu", "Cu", "Cu", "Cu", "Cu", "Al", "Ti", "Ti", "Al", "Al", "Ti", "Ti", "Al", "O", "O", "O", "O", "O", "O", "O", "O", "O", "Ga", "Ga", "Ga", "Ga", "O", "O", "O", "O", "Ga", "Ga", "Ga", "Ga", "O", "O", "O", "O", "O", "O", "O", "O", "Ga", "Ga", "Ga", "Ga", "O", "O", "O", "O", "Ga", "Ga", "Ga", "Ga", "O", "O", "O", "O", "O", "O", "O", "O", "Ga", "Ga", "Ga", "Ga", "O", "O", "O", "O", "Ga", "Ga", "Ga", "Ga", "O", "O", "O", "O", "O", "O", "O", "O", "Ga", "Ga", "Ga", "Ga", "O", "O", "O", "O", "Ga", "Ga", "Ga", "Ga", "O", "O", "O", "O", "O", "O", "O", "O", "Ga", "Ga", "Ga", "Ga", "O", "O", "O", "O", "Ga", "Ga", "Ga", "Ga", "O", "O", "O", "O", "O", "O", "O", "O", "Ga", "Ga", "Ga", "Ga", "O", "O", "O", "O", "Ga", "Ga", "Ga", "Ga", "O", "O", "O", "O", "O", "O", "O", "O", "Ga", "Ga", "Ga", "Ga", "O", "O", "O", "O", "Ga", "Ga", "Ga", "Ga", "O", "O", "O", "O", "O", "O", "O", "O", "Ga", "Ga", "Ga", "Ga", "O", "O", "O", "Ga", "O", "Ga", "Ga", "Ga", "O", "O", "O", "O", "O", "O", "O", "O", "Al", "Ti", "Ti", "Al", "O", "Ti", "Al", "Al", "Ti", "Cu", "Cu", "Cu", "Cu", "Cu", "Cu", "Cu", "Cu", "Ti", "Al", "Ti", "Ti", "Al", "Al", "Al", "Ti", "Cu", "Cu", "Cu", "Cu", "Cu", "Cu", "Cu", "Cu", "Ti", "Al", "Ti", "Al", "Ti", "Al", "Ti", "Al", "Cu", "Cu", "Cu", "Cu", "Cu", "Cu", "Cu", "Cu"], "cartesian_positions_angstrom": [[-4.051, -11.922, -15.887], [-4.092, -5.547, -15.864], [-0.988, -5.724, -15.803], [-1.069, -11.806, -15.775], [-0.957, -2.663, -15.599], [-3.988, -8.778, -15.661], [-4.069, -2.665, -15.67], [-1.086, -8.733, -15.542], [-5.467, -10.442, -14.588], [-2.669, -6.922, -14.443], [-2.577, -1.024, -14.373], [-5.367, -7.097, -14.356], [-5.589, -0.909, -14.288], [-2.378, -4.36, -14.22], [-5.707, -4.464, -14.12], [-2.72, -10.628, -14.151], [-1.373, -2.641, -12.844], [-4.416, -2.693, -12.862], [-2.942, -8.61, -12.841], [-5.973, -8.807, -12.77], [-3.844, -5.585, -12.683], [-1.125, -11.799, -12.711], [-0.936, -6.125, -12.646], [-4.326, -11.746, -12.599], [-5.788, -10.577, -12.382], [-2.859, -2.364, -11.74], [-4.517, -8.43, -11.733], [-1.337, -8.299, -11.753], [-6.046, -2.441, -11.732], [-3.269, -5.926, -10.891], [-0.234, -5.951, -10.793], [-4.391, -12.149, -10.794], [-1.396, -12.131, -10.8], [-3.073, -2.847, -9.993], [-4.487, -8.989, -9.992], [-1.427, -8.956, -10.003], [-0.049, -2.87, -9.973], [-2.944, -9.95, -9.895], [-4.594, -3.826, -9.785], [-6.01, -9.949, -9.738], [-1.572, -3.829, -9.732], [-4.737, -5.74, -9.639], [-5.948, -11.874, -9.63], [-2.913, -11.874, -9.607], [-1.709, -5.719, -9.594], [-4.598, -7.559, -8.835], [-1.577, -7.554, -8.827], [-6.052, -1.433, -8.818], [-3.011, -1.441, -8.804], [-3.06, -5.532, -8.127], [-1.515, -11.651, -8.13], [-4.537, -11.649, -8.139], [-0.01, -5.53, -8.116], [-1.5, -1.24, -7.395], [-4.536, -1.241, -7.399], [-3.067, -7.373, -7.399], [-0.024, -7.365, -7.394], [-3.068, -9.305, -7.135], [-4.539, -3.168, -7.092], [-0.028, -9.29, -7.086], [-1.498, -3.166, -7.075], [-1.546, -10.313, -6.824], [-4.588, -10.316, -6.824], [-3.019, -4.184, -6.821], [-6.056, -4.188, -6.814], [-4.574, -7.034, -6.251], [-3.025, -0.894, -6.247], [-1.542, -7.034, -6.252], [0.017, -0.892, -6.25], [-4.561, -10.753, -5.036], [-3.036, -4.633, -5.034], [-1.526, -10.753, -5.036], [0.004, -4.636, -5.03], [-4.557, -7.505, -4.484], [-3.038, -1.377, -4.484], [-1.519, -7.505, -4.484], [0.0, -1.377, -4.484], [-4.557, -2.371, -4.196], [-3.038, -8.498, -4.196], [-1.519, -2.371, -4.196], [0.0, -8.498, -4.196], [-4.557, -4.28, -3.866], [-3.038, -10.408, -3.866], [-1.519, -4.28, -3.866], [0.0, -10.408, -3.866], [-4.557, -6.171, -3.178], [-3.038, -0.043, -3.178], [-1.519, -6.171, -3.178], [0.0, -0.043, -3.178], [-4.557, -10.242, -2.462], [-3.038, -4.115, -2.462], [-1.519, -10.242, -2.462], [0.0, -4.115, -2.462], [-4.557, -12.133, -1.775], [-3.038, -6.005, -1.775], [-1.519, -12.133, -1.775], [0.0, -6.005, -1.775], [-4.557, -1.787, -1.445], [-3.038, -7.915, -1.445], [-1.519, -1.787, -1.445], [0.0, -7.915, -1.445], [-4.557, -8.908, -1.156], [-3.038, -2.78, -1.156], [-1.519, -8.908, -1.156], [0.0, -2.78, -1.156], [-4.557, -5.652, -0.616], [-3.038, -11.78, -0.616], [-1.519, -5.652, -0.616], [0.0, -11.78, -0.616], [-4.557, -9.376, 0.616], [-3.038, -3.248, 0.616], [-1.519, -9.376, 0.616], [0.0, -3.248, 0.616], [-4.557, -6.119, 1.156], [-3.038, -12.247, 1.156], [-1.519, -6.119, 1.156], [0.0, -12.247, 1.156], [-4.557, -0.985, 1.445], [-3.038, -7.113, 1.445], [-1.519, -0.985, 1.445], [0.0, -7.113, 1.445], [-4.557, -2.894, 1.775], [-3.038, -9.022, 1.775], [-1.519, -2.894, 1.775], [0.0, -9.022, 1.775], [-4.557, -4.785, 2.462], [-3.038, -10.913, 2.462], [-1.519, -4.785, 2.462], [0.0, -10.913, 2.462], [-4.557, -8.857, 3.178], [-3.038, -2.729, 3.178], [-1.519, -8.857, 3.178], [0.0, -2.729, 3.178], [-4.557, -10.747, 3.866], [-3.038, -4.619, 3.866], [-1.519, -10.747, 3.866], [0.0, -4.619, 3.866], [-4.557, -0.401, 4.196], [-3.038, -6.529, 4.196], [-1.519, -0.401, 4.196], [0.0, -6.529, 4.196], [-4.557, -7.522, 4.484], [-3.038, -1.394, 4.484], [-1.519, -7.522, 4.484], [0.0, -1.394, 4.484], [-4.559, -4.259, 5.031], [-3.036, -10.402, 5.026], [-1.52, -4.258, 5.026], [0.003, -10.399, 5.021], [-4.564, -7.979, 6.241], [-3.028, -1.86, 6.272], [-1.526, -7.983, 6.239], [0.013, -1.862, 6.27], [-3.024, -10.861, 6.806], [-6.064, -10.86, 6.798], [-4.565, -4.681, 6.826], [-1.525, -4.679, 6.818], [-1.504, -11.856, 7.105], [-3.044, -5.682, 7.101], [-0.007, -5.684, 7.11], [-4.544, -11.854, 7.105], [-3.045, -7.607, 7.382], [-0.005, -7.615, 7.384], [-4.543, -1.509, 7.447], [-1.504, -1.517, 7.448], [-3.054, -9.5, 8.078], [-0.012, -9.506, 8.072], [-4.542, -3.378, 8.176], [-1.505, -3.384, 8.168], [-4.55, -7.422, 8.754], [-1.518, -7.414, 8.739], [-3.012, -1.317, 8.863], [-6.056, -1.317, 8.856], [-1.545, -9.311, 9.479], [-4.564, -9.313, 9.5], [-2.972, -3.19, 9.626], [-5.977, -3.18, 9.646], [-1.624, -11.192, 9.857], [-4.634, -11.21, 9.869], [-2.978, -5.112, 9.944], [-4.484, -6.148, 10.09], [-5.984, -5.11, 9.962], [-1.439, -6.099, 10.03], [-3.12, -12.229, 10.156], [-0.094, -12.188, 10.103], [-0.018, -8.866, 10.569], [-3.037, -8.898, 10.615], [-1.435, -2.892, 10.777], [-4.46, -2.846, 10.81], [-4.359, -6.951, 11.787], [-1.416, -6.834, 11.746], [-0.597, -0.514, 11.774], [-3.51, -0.585, 11.869], [-2.826, -8.057, 12.191], [0.043, -8.573, 12.47], [-1.162, -2.275, 12.588], [-4.166, -2.285, 12.558], [-5.412, -10.434, 12.581], [-3.938, -11.461, 13.217], [-0.796, -11.565, 13.118], [-1.158, -5.614, 13.161], [-4.238, -5.746, 13.33], [-2.101, -9.63, 13.916], [-5.78, -3.741, 14.039], [-2.638, -3.777, 14.086], [-5.56, -0.987, 14.516], [-2.622, -1.076, 14.554], [-2.478, -7.142, 14.594], [-5.748, -7.187, 14.687], [-5.705, -9.996, 14.753], [-4.159, -2.6, 15.838], [-1.078, -2.508, 15.846], [-1.076, -5.422, 15.884], [-1.212, -11.66, 15.843], [-4.128, -11.668, 15.939], [-4.125, -5.526, 15.982], [-1.133, -8.643, 16.046], [-4.007, -8.643, 15.881], [-5.642, -10.168, 17.397], [-2.591, -7.033, 17.37], [-5.659, -3.992, 17.421], [-2.632, -1.028, 17.325], [-5.667, -0.955, 17.279], [-2.621, -10.179, 17.475], [-5.646, -7.099, 17.349], [-2.616, -3.98, 17.411], [-1.102, -2.469, 18.817], [-1.084, -11.702, 18.818], [-4.129, -11.714, 18.82], [-4.13, -8.605, 18.807], [-1.086, -8.647, 18.85], [-1.092, -5.547, 18.782], [-4.131, -5.536, 18.855], [-4.155, -2.471, 18.801], [-2.628, -10.184, 20.285], [-5.715, -7.017, 20.202], [-2.52, -4.118, 20.295], [-5.689, -0.88, 20.304], [-2.595, -0.919, 20.259], [-5.63, -10.26, 20.339], [-2.533, -7.01, 20.277], [-5.738, -4.074, 20.275]]}}], "notes_on_the_results": {"notes": ["in cell 1 one or more of the contact's atoms have at least four O neighbours, as in their oxide, which the mixed layer's thickness can miss; the barrier is that of this reacted interface", "in cell 1 the two interfaces together hold much more O than the semiconductor's formula gives, as the search could add and remove atoms; a real contact with less O to draw on could have another barrier", "at electron barriers under 0.31 eV the Fermi level is inside r²SCAN's own conduction band, whose electrons may hold the barrier up", "a negative interface energy may mean that the two crystals gain by reacting, or may come from where a free chemical potential was put in its range. The barrier is that of the arrangements found, and another search could give a different one", "the search could add or remove atoms at the chemical potentials given, as if from a reservoir, and the interface energy includes what that gained; had the two crystals been their only source, with pure elements left over, the same cells would give 0.64 J/m², or less if those elements reacted in turn", "the valence edge is the highest level on the k-mesh, without spin–orbit coupling, so the gap and the hole barrier may be a little over this method's converged values"]}, "run_times": ["structure search with the learned potential PET-MAD, 4 runs (242 to 251 atoms): 1,137 to 1,623 s each on 16 vCPUs (AMD EPYC).", "r²SCAN relaxation (242 atoms): 359 s on 16 vCPUs (AMD EPYC).", "r²SCAN single point (242 atoms): 880 s on 16 vCPUs (AMD EPYC)."]}